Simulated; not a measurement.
{"title": "Selective deposition: Hf(NMe₂)₄ [tetrakis(dimethylamido)hafnium] on a layer of the inhibitor SiMe₃(NMe₂) [(dimethylamino)trimethylsilane] on bare Mo(110)", "layer": {"each_molecule_binds_by": "SiMe₃(NMe₂) → SiC₅H₁₄N* + ½ H₂", "molecules_in_the_full_cell": 3, "molecules_per_nm2": 2.0, "note": "The layer is taken as given here, whether or not it would form and last at a process's temperature."}, "notation": "A star marks what is bound to the surface, and an inhibitor's group is written as its formula in square brackets.", "series": [{"series": "Selective deposition: Hf(NMe₂)₄ [tetrakis(dimethylamido)hafnium] on a layer of SiMe₃(NMe₂) [(dimethylamino)trimethylsilane] on each surface", "what_changes": "the surface"}, {"series": "Selective deposition: each precursor on a layer of SiMe₃(NMe₂) [(dimethylamino)trimethylsilane] on bare Mo(110)", "what_changes": "the precursor"}, {"series": "Selective deposition: Hf(NMe₂)₄ [tetrakis(dimethylamido)hafnium] on a layer of each inhibitor on bare Mo(110)", "what_changes": "the inhibitor"}], "method": {"slab": "The slab was cut from the bulk crystal, with 4 atomic layers. The lowest 2 are held at the bulk's places. Its pattern was then repeated in a wider cell. Learned potentials proposed the layer's packing. For this record DFT relaxed all but the 44 held atoms of the slab's 151 (Mo₈₈Si₃C₁₅H₄₂N₃), in a periodic cell of 12.96 by 13.34 Å at 117° (1.54 nm²) that is 30 Å high. Those atoms and that height are the full layer's.", "dft": "Plane-wave PAW DFT, with a cutoff of 510 eV (around which the plane waves fade out), a 2×2 mesh of k-points shifted from Γ by 0.5 and 0.5 of a step, Gaussian smearing of 0.2 eV and a dipole correction. Each gas is one molecule in a box, at the same cutoff. Structures were converged on r²SCAN+rVV10's own forces, to 0.05 eV/Å, or at worst 0.1, unless a doubt says otherwise, by our optimiser, in which a learned potential only chooses the next point. Each energy is then a single point with a search for lower electronic states, magnetic ones included. The values in optB88-vdW and rev-vdW-DF2 are such single points on r²SCAN+rVV10's structures, and not those methods' own minima or saddles.", "search": "The structures were proposed by the potential PET-MAD (PET-MAD-S 1.6, learned from r²SCAN without spin), with D3(BJ) added. For binding, the whole precursor was dropped on the layer from up to 32 starts, and the lowest were briefly annealed with the layer. A reaction's own start counts as bound too, unless the potential's way in to it has a hump that would hinder it. A lower start behind such a hump is noted, or listed as a reaction if it binds by over 1.8 eV. Each search's energies count from the lowest, in DFT, of a few forms of the layer alone, among them any lower one that it had itself made. These reactions were searched, unless a note says otherwise: the sort that is fastest on the clean face and up to two others, at the roomiest places that the layer leaves, and the likeliest of a few sorts of attack on the inhibitor. For each, the precursor was lowered into the layer from up to 32 starts, held with its bonds half made, and annealed. The lowest structures were climbed to saddles, or scanned along those bonds. Where the top was low, the precursor was also drawn back out by stages, to look for a higher point on its way in. DFT then converged the best path's top and its products, but didn't follow the path between them. A saddle has a negative curvature in DFT along the reacting bonds, and may have soft unstable motions besides. Where none was reached, the top is a structure that springs held, without the springs' energy, which can lie above or below the true saddle. Where the way in has a top too, the values are for the one whose free energy at 500 K is estimated to be higher, and each rate takes whichever is higher by its own method and temperature. A second learned potential also annealed some of the best structures, and its structure is used where DFT found that clearly lower. A lower pose or path, or another reaction altogether, may exist.", "states": "All of these are r²SCAN+rVV10's, unless a key names another method. An atom's number is its place in the cell, and a bonded neighbour is any atom within about 1.3 times the sum of the covalent radii, which at a saddle can be a mere contact. Energies count from the surface before the step, with any arriving gas far away. The dipole is the whole cell's, and is positive where its positive end is on top. The room above a site is the mean distance to the inhibitors' nearest heavy atom from points 1.5, 3 and 4.5 Å above it, each counted up to 6 Å. Positions are those of the precursor and the atoms that hold it, with the vacuum along +z.", "rates": "Rates are by transition-state theory, from each named method's energies on r²SCAN+rVV10's structures, with a value for each temperature. The spread is the range of the methods' logarithms. rev-vdW-DF2 and optB88-vdW are close kin, so their agreement shows little. Gases are ideal, with their translation, rigid rotation, symmetry number and spin. Estimated vibrations come from a rule of ours, which turns a gas's rigid motions into soft vibrations and is fitted to calculated ones, so their prefactors are only typical ones. On 919 calculated states, most of them outside that fit, it misses the free energy's thermal part by 12% on average (about 13-fold in a rate at 280 °C), and by far more with bulky ligands, so it's shifted to match a like calculated state where there is one. For a bulky precursor that is bonded or reacting on an insulator's layer, that shift instead comes from fits of ours to how tightly its structure is held, made on about 4,000 calculated states. With each face left out in turn, they miss those states' thermal part by 5% on average (about threefold in a rate at 250 °C). They're less sure in the most crowded states, and at a top that is no saddle. On a conductor's layer the same fits are used, and are less sure, since they were made on insulators. They're corrected there by half of their mean miss on the clean face, for that precursor or else for others. Every site is taken to cover 0.2 nm², to match the calculated one, to ignore its neighbours and to trap each molecule that strikes it while it's empty. Desorption follows from that by detailed balance. “At once” marks a constant over kT/h, about 10¹³ s⁻¹, where this theory fails and no spread is given. A reaction's rate is how fast an unreacted site is converted for good, if that were its only reaction. A product can fall back until its by-product leaves, or until a further step uses it up, which is assumed to take a second. Only the time that a site spends unreacted is counted, so a rate can exceed that step's. An H atom that splits off an arriving molecule on a metal is assumed not to return. The rate includes the wait for a molecule, so it can't exceed the collisions, and methods that all reach that limit may still differ on the barrier. Tunnelling, other conformers and a weakly bound molecule's free gliding are left out, so the spread isn't the whole error. These are single steps on an ideal face, and not rates of growth."}, "known_errors": ["This method's transition states missed our check against measurements: r²SCAN+rVV10 put 18 of 19, mostly of small molecules on silicon and metals, lower against the gas than experiments do, and was off by 0.38 eV on average (76% of their mean size, or 3.7 decades in a rate at 250 °C), and rev-vdW-DF2 by 0.30 eV (59%). A second check judged r²SCAN+rVV10's mean errors by pass marks that we fixed beforehand. Its measurements are mostly of small molecules, and its desorptions mostly of weakly bound ones, near 200 K. The 55 free-energy barriers to desorption from metals were 22% off, mostly too high, which passes, but is no better than guessing one value for all (rev-vdW-DF2 was 30% off, mostly too low, and misses). Without Au and Ag r²SCAN+rVV10's error is 32%, which would miss. The 31 on bare oxides and graphite were 18% off, which passes (rev-vdW-DF2 was 29% off, and misses). The 20 prefactors of desorption were 1.5 decades off, mostly too high, which only just passes, but is no better than guessing one value for all. The 16 free-energy barriers to a first reaction on metals were 26% off, mostly too low, which misses (rev-vdW-DF2 was 26% off, mostly too low, and misses). The 14 free-energy barriers to a layer's decomposition on metals were 51% off, mostly too high, which misses, and is no better than guessing one value for all (rev-vdW-DF2 was 50% off, and misses). The worst was four times too high, in a perfect layer that left its fragments no free site, and 3 more layers gave no value. The 10 chances that a precursor reacts at a collision were 4.2 decades off, too high in 8, which misses, and is no better than guessing one value for all (rev-vdW-DF2 was 4.0 decades off, too high in 8, and misses). About half of those references are our estimates from the dose that saturates a face, whereas the calculation is for its best site. The 12 chances that H₂ or CH₄ reacts at a collision with a metal were 1.6 decades off, too high in 12, which passes (rev-vdW-DF2 was 1.0 decades off, too high in 10, and passes). The 43 full layers' densities were 27% off, which misses. On metals the outcome was right for 42 of 43 molecules that react on heating, and 18 of 27 that leave whole, which misses. Another 5 of its slowest cases hadn't ended. No rate was checked for a precursor of Mo, Ru or Hf, on a native oxide, or for any precursor on a layer.", "The layer is one packing in a small periodic cell, on an ideal slab, and a missing molecule repeats in every cell. A real layer has a range of gaps, and boundaries and dirt, and can spread aside to make room. A co-reactant can also change it, as by hydrolysing a silane's remaining ligands. So these numbers don't say whether a real film grows. No barrier in a layer has been checked against a measurement.", "Forty cases on layers were searched again, from another seed and with twice the effort. In r²SCAN+rVV10, 76 bound states moved by 0.06 eV on average (5% of the binding), and three were lower by 0.2 to 0.9 eV. 126 reactions' tops moved by 0.15 eV (13% of their mean distance from the gas's level): 12 were lower by 0.2 to 1.3 eV, and 14 higher by 0.2 to 1.0. So the fastest rate at 250 °C moved over a hundredfold on 17 of 75 faces. Both searches share their potentials and their rules for sites, and can miss the same path.", "Outside the rates, energies are electronic ones, extrapolated to no smearing, with no zero-point, thermal or entropy terms and no spin–orbit coupling. They hold for this slab and coverage, and the slab's size wasn't varied for this case.", "These are calculated steps on ideal slabs, and no forecast of whether or where a film grows, even where the methods agree. A rule that we built on such steps called 22 of 50 published cases of selective deposition rightly (44%), where always saying “no selectivity” gets 25."], "on_the_full_layer": {"the_layer_alone": {"room_above_the_roomiest_site_Å": 2.6, "work_function_eV": 2.84, "dipole_e_Å": 1.72}, "binding": {"value": {"quantity": "adsorption energy of the whole precursor, which is negative where it binds", "eV": {"r²SCAN+rVV10": -0.64, "optB88-vdW": -0.78, "rev-vdW-DF2": -0.49}, "agreement": "The slab's 3 methods with dispersion agree on the sign, and span 0.29 eV, or 45% of r²SCAN+rVV10's value."}, "held_by": "no bond or hydrogen bond, going by distances", "shortest_distances_Å": {"its Hf to an inhibitor's H": 3.24}, "height_of_its_Hf_above_the_undisturbed_layer's_highest_heavy_atom_Å": 2.3, "bader_charge_of_the_bound_molecule_e": 0.0}, "reactions": [{"sort": "scission of one of its C–H bonds", "equation": "Hf(NMe₂)₄ → C₈H₂₃HfN₄* + H*, by C–H scission", "outcome": "DFT converged a saddle.", "doubts": ["Some of these results are doubtful; see the notes after them."], "values": [{"quantity": "energy of the saddle, from the layer and the gas apart", "eV": {"r²SCAN+rVV10": 0.44, "optB88-vdW": 0.36, "rev-vdW-DF2": 0.63}, "agreement": "The slab's 3 methods with dispersion agree on the sign, and span 0.27 eV, or 61% of r²SCAN+rVV10's value."}, {"quantity": "barrier, from the bound precursor to the saddle", "eV": {"r²SCAN+rVV10": 1.07, "optB88-vdW": 1.15, "rev-vdW-DF2": 1.13}, "agreement": "The slab's 3 methods with dispersion span 0.08 eV, or 7% of r²SCAN+rVV10's value."}, {"quantity": "that top less the same reaction's on the clean face, each from its own reactants apart, in its own cell and at its own best site, which needn't be the same one", "eV": {"r²SCAN+rVV10": 3.68, "optB88-vdW": 3.14, "rev-vdW-DF2": 3.45}, "agreement": "The slab's 3 methods with dispersion agree on the sign, and span 0.54 eV, or 15% of r²SCAN+rVV10's value."}, {"quantity": "reaction energy with all the products on the surface, from the layer and the gas apart", "eV": {"r²SCAN+rVV10": 0.09, "optB88-vdW": 0.11, "rev-vdW-DF2": 0.35}, "agreement": "The slab's 3 methods with dispersion agree on the sign, and span 0.26 eV, about a value near zero."}], "states": [{"state": "the reaction's top", "energy_eV": 0.44, "lengths_Å": {"C171–H176": 1.59, "H176–Mo75": 1.86, "C171–Mo75": 2.3}, "height_of_its_Hf_above_the_undisturbed_layer's_highest_heavy_atom_Å": 0.6, "bonded_neighbours_Å": {"Mo75": "H176 1.86, H175 2.00, C171 2.30, 10 Mo at 2.72 to 3.19", "C171": "H174 1.09, H175 1.18, N172 1.39, Mo75 2.30", "H176": "Mo75 1.86"}, "bader_charges_e": {"Mo75": 0.2, "C171": 0.24, "H176": -0.22}, "work_function_eV": 2.57, "dipole_e_Å": 1.95}, {"state": "the products on the surface", "energy_eV": 0.09, "lengths_Å": {"C171–H176": 2.52, "H176–Mo75": 1.98, "C171–Mo75": 2.18}, "height_of_its_Hf_above_the_undisturbed_layer's_highest_heavy_atom_Å": 0.5, "bonded_neighbours_Å": {"Mo75": "H175 1.96, H176 1.98, C171 2.18, 10 Mo at 2.71 to 3.29", "C171": "H174 1.10, H175 1.22, N172 1.40, Mo75 2.18", "H176": "Mo76 1.90, Mo80 1.96, Mo75 1.98"}, "bader_charges_e": {"Mo75": 0.41, "C171": 0.12, "H176": -0.44}, "work_function_eV": 2.6, "dipole_e_Å": 1.92}], "positions_Å": {"the reaction's top": "Mo75 5.71 3.77 12.75; Hf152 5.67 3.89 18.03; C153 6.04 6.80 19.00; N154 6.41 5.77 18.04; C155 7.46 6.22 17.15; H156 6.89 7.07 19.64; H157 5.23 6.45 19.64; H158 5.71 7.72 18.49; H159 8.42 6.32 17.68; H160 7.61 5.51 16.33; H161 7.22 7.19 16.70; C162 6.24 1.42 19.37; N163 6.75 2.78 19.31; C164 7.92 2.98 20.12; H165 6.98 0.68 19.03; H166 5.35 1.30 18.73; H167 5.93 1.14 20.39; H168 8.75 2.32 19.80; H169 8.26 4.01 20.03; H170 7.72 2.77 21.18; C171 5.41 3.78 15.04; N172 5.85 3.02 16.12; C173 6.83 2.00 15.83; H174 4.60 4.45 15.31; H175 6.27 4.42 14.56; H176 4.75 2.78 14.00; H177 7.67 2.41 15.24; H178 6.40 1.20 15.20; H179 7.21 1.56 16.75; C180 3.30 3.65 20.11; N181 3.81 4.07 18.83; C182 2.84 4.81 18.07; H183 4.06 3.11 20.67; H184 2.42 3.00 20.00; H185 2.98 4.51 20.72; H186 2.55 5.76 18.56; H187 1.92 4.24 17.90; H188 3.22 5.07 17.07"}, "notes_on_the_results": {"doubts": ["Its saddle wasn't followed down to the reactants and the products.", "The search moved inhibitors by up to 2.4 Å across the face, and the energies include that. No barrier to those moves was calculated, so the layer may block more than this shows."]}}, {"sort": "scission of its Hf–NMe₂ bond", "equation": "Hf(NMe₂)₄ → Hf(NMe₂)₃* + NMe₂*", "outcome": "DFT converged a saddle, which in the learned potential leads from the whole precursor to the products.", "doubts": ["Some of these results are doubtful; see the notes after them."], "values": [{"quantity": "energy of the saddle, from the layer and the gas apart", "eV": {"r²SCAN+rVV10": 0.65, "optB88-vdW": 0.74, "rev-vdW-DF2": 1.0}, "agreement": "The slab's 3 methods with dispersion agree on the sign, and span 0.35 eV, or 54% of r²SCAN+rVV10's value."}, {"quantity": "barrier, from the bound precursor to the saddle", "eV": {"r²SCAN+rVV10": 1.29, "optB88-vdW": 1.52, "rev-vdW-DF2": 1.5}, "agreement": "The slab's 3 methods with dispersion span 0.23 eV, or 18% of r²SCAN+rVV10's value."}, {"quantity": "that top less the same reaction's on the clean face, each from its own reactants apart, in its own cell and at its own best site, which needn't be the same one", "eV": {"r²SCAN+rVV10": 3.85, "optB88-vdW": 3.5, "rev-vdW-DF2": 3.74}, "agreement": "The slab's 3 methods with dispersion agree on the sign, and span 0.35 eV, or 9% of r²SCAN+rVV10's value."}, {"quantity": "reaction energy with all the products on the surface, from the layer and the gas apart", "eV": {"r²SCAN+rVV10": 0.49, "optB88-vdW": 0.47, "rev-vdW-DF2": 0.74}, "agreement": "The slab's 3 methods with dispersion agree on the sign, and span 0.27 eV, or 55% of r²SCAN+rVV10's value."}], "states": [{"state": "the reaction's top", "energy_eV": 0.65, "lengths_Å": {"Hf152–N154": 2.97, "N154–Mo67": 2.3}, "height_of_its_Hf_above_the_undisturbed_layer's_highest_heavy_atom_Å": -0.4, "bonded_neighbours_Å": {"Mo67": "N154 2.30, 10 Mo at 2.68 to 3.21", "Hf152": "N163 1.99, N181 2.00, N172 2.02, H158 2.28, H161 2.32, C155 2.56, C153 2.78, C164 2.81", "N154": "C153 1.46, C155 1.46, Mo87 2.25, Mo67 2.30"}, "bader_charges_e": {"Mo67": 0.14, "Hf152": 2.33, "N154": -1.18}, "work_function_eV": 2.26, "dipole_e_Å": 2.21}, {"state": "the products on the surface", "energy_eV": 0.49, "lengths_Å": {"Hf152–N154": 3.32, "N154–Mo67": 2.27}, "height_of_its_Hf_above_the_undisturbed_layer's_highest_heavy_atom_Å": 0.3, "bonded_neighbours_Å": {"Mo67": "N154 2.27, 10 Mo at 2.67 to 3.21", "Hf152": "N163 1.99, N181 2.00, N172 2.01, H161 2.28, H158 2.31, C155 2.70, C153 2.73, C164 2.84", "N154": "C153 1.44, C155 1.44, Mo87 2.23, Mo67 2.27"}, "bader_charges_e": {"Mo67": 0.15, "Hf152": 2.31, "N154": -1.16}, "work_function_eV": 2.13, "dipole_e_Å": 2.32}], "notes_on_the_results": {"doubts": ["The search moved inhibitors by up to 2.7 Å across the face, and the energies include that. No barrier to those moves was calculated, so the layer may block more than this shows."]}}, {"sort": "an attack at the N that anchors the inhibitor, with a ligand going to the face's Mo", "equation": "[C₅H₁₄NSi]* + Hf(NMe₂)₄ → NMe₂* + [C₅H₁₄NSi]Hf(NMe₂)₃*", "outcome": "DFT converged a saddle, which in the learned potential leads from the whole precursor to the products. On the way in between the inhibitors, the potential found no hump that lay above both its own top of the reaction and a level 1.1 eV under the gas.", "values": [{"quantity": "energy of the saddle, from the layer and the gas apart", "eV": {"r²SCAN+rVV10": 1.77, "optB88-vdW": 1.82, "rev-vdW-DF2": 2.04}, "agreement": "The slab's 3 methods with dispersion agree on the sign, and span 0.27 eV, or 15% of r²SCAN+rVV10's value."}, {"quantity": "barrier, from the bound precursor to the saddle", "eV": {"r²SCAN+rVV10": 2.41, "optB88-vdW": 2.6, "rev-vdW-DF2": 2.54}, "agreement": "The slab's 3 methods with dispersion span 0.19 eV, or 8% of r²SCAN+rVV10's value."}, {"quantity": "reaction energy with all the products on the surface, from the layer and the gas apart", "eV": {"r²SCAN+rVV10": -0.15, "optB88-vdW": -0.26, "rev-vdW-DF2": 0.03}, "agreement": "The slab's 3 methods with dispersion lie on both sides of zero, and span 0.29 eV, or 193% of r²SCAN+rVV10's value."}], "states": [{"state": "the reaction's top", "energy_eV": 1.77, "lengths_Å": {"Hf152–N102": 2.36, "Hf152–N154": 3.29, "N154–Mo71": 2.29}, "height_of_its_Hf_above_the_undisturbed_layer's_highest_heavy_atom_Å": 0.3, "bonded_neighbours_Å": {"Mo71": "N154 2.29, 10 Mo at 2.70 to 3.26", "N102": "C103 1.47, C101 1.48, Si89 1.82, Hf152 2.36", "Hf152": "N181 2.00, N172 2.02, N163 2.07, N102 2.36, C103 2.86", "N154": "C155 1.45, C153 1.46, Mo71 2.29"}, "bader_charges_e": {"Mo71": 0.26, "N102": -1.5, "Hf152": 2.39, "N154": -1.17}, "work_function_eV": 2.17, "dipole_e_Å": 2.28}, {"state": "the products on the surface", "energy_eV": -0.15, "lengths_Å": {"Hf152–N102": 2.25, "Hf152–N154": 5.95, "N154–Mo71": 2.2}, "height_of_its_Hf_above_the_undisturbed_layer's_highest_heavy_atom_Å": 1.4, "bonded_neighbours_Å": {"Mo71": "N154 2.20, 10 Mo at 2.68 to 3.24", "N102": "C101 1.49, C103 1.49, Si89 1.84, Hf152 2.25", "Hf152": "N172 2.01, N181 2.01, N163 2.01, N102 2.25, C101 2.83", "N154": "C155 1.46, C153 1.46, Mo71 2.20, Mo76 2.26"}, "bader_charges_e": {"Mo71": 0.22, "N102": -1.5, "Hf152": 2.38, "N154": -1.17}, "work_function_eV": 1.87, "dipole_e_Å": 2.55}]}], "rates": {"celsius": [150, 250, 350], "gas_pressure_Pa": 10, "log10_collisions_with_a_site_per_second": [4.1, 4.1, 4.0], "the_whole_molecule": {"vibrations": "estimated", "entropy_of_adsorption_J_per_mol_K_at_250_C_and_1_bar": -215, "desorption": {"log10_rate_constant_per_second": {"r²SCAN+rVV10": [12.8, "at once", "at once"], "rev-vdW-DF2": ["at once", "at once", "at once"], "optB88-vdW": [11.1, 12.7, "at once"]}}, "log10_share_of_sites_taken_if_it_did_not_react": {"r²SCAN+rVV10": [-8.7, -10.0, -10.8], "rev-vdW-DF2": [-10.4, -11.3, -11.9], "optB88-vdW": [-7.0, -8.6, -9.6], "spread": [3.4, 2.7, 2.3]}}, "reactions": [{"equation": "Hf(NMe₂)₄ → C₈H₂₃HfN₄* + H*, by C–H scission", "note": "By r²SCAN+rVV10 at 150 °C its H could return within a second, so its rate holds only if that H is carried off.", "vibrations": "estimated", "over_its_transition_state_from_the_bound_molecule": {"log10_prefactor_per_second_at_250_C": 11.5, "arrhenius_activation_energy_eV_at_250_C": {"r²SCAN+rVV10": 0.87, "rev-vdW-DF2": 0.92, "optB88-vdW": 0.94}, "log10_rate_constant_per_second": {"r²SCAN+rVV10": [1.2, 3.2, 4.5], "rev-vdW-DF2": [0.6, 2.6, 4.1], "optB88-vdW": [0.3, 2.5, 3.9], "spread": [0.9, 0.7, 0.6]}}, "log10_reverse_rate_constant_per_second": {"r²SCAN+rVV10": [7.9, 8.9, 9.7], "rev-vdW-DF2": [8.7, 9.6, 10.2], "optB88-vdW": [9.0, 9.9, 10.4], "spread": [1.1, 1.0, 0.7]}, "log10_chance_that_a_colliding_molecule_reacts_before_it_leaves": {"r²SCAN+rVV10": [-11.6, -10.9, -10.3], "rev-vdW-DF2": [-14.0, -12.8, -11.9], "optB88-vdW": [-10.8, -10.2, -9.8], "spread": [3.2, 2.6, 2.1]}, "log10_rate_per_site_per_second_if_it_were_the_only_reaction": {"r²SCAN+rVV10": [-7.5, -6.8, -6.3], "rev-vdW-DF2": [-9.8, -8.7, -7.9], "optB88-vdW": [-6.7, -6.1, -5.7], "spread": [3.1, 2.6, 2.2]}}, {"equation": "Hf(NMe₂)₄ → Hf(NMe₂)₃* + NMe₂*", "note": "By r²SCAN+rVV10 at 150 °C its product mostly falls back, so its rate rests on the assumed further step, and would be higher if that is quicker.", "vibrations": "estimated", "over_its_transition_state_from_the_bound_molecule": {"log10_prefactor_per_second_at_250_C": 9.9, "log10_rate_constant_per_second": {"r²SCAN+rVV10": [-4.2, -1.5, 0.3], "rev-vdW-DF2": [-6.7, -3.5, -1.3], "optB88-vdW": [-7.0, -3.8, -1.6], "spread": [2.8, 2.3, 1.9]}}, "log10_rate_per_site_per_second_if_it_were_the_only_reaction": {"r²SCAN+rVV10": [-22.5, -21.5, -20.9], "rev-vdW-DF2": [-25.4, -23.9, -22.8], "optB88-vdW": [-22.3, -21.3, -20.7], "spread": [3.1, 2.6, 2.1]}}, {"equation": "[C₅H₁₄NSi]* + Hf(NMe₂)₄ → NMe₂* + [C₅H₁₄NSi]Hf(NMe₂)₃*, where the inhibitor's group is in square brackets", "vibrations": "estimated", "over_its_transition_state_from_the_bound_molecule": {"log10_prefactor_per_second_at_250_C": 9.6, "log10_rate_constant_per_second": {"r²SCAN+rVV10": [-17.8, -12.5, -9.0], "rev-vdW-DF2": [-19.3, -13.8, -10.0], "optB88-vdW": [-20.1, -14.4, -10.6], "spread": [2.3, 1.9, 1.6]}}, "log10_rate_per_site_per_second_if_it_were_the_only_reaction": {"r²SCAN+rVV10": [-26.5, -22.5, -19.8], "rev-vdW-DF2": [-29.7, -25.1, -21.9], "optB88-vdW": [-27.1, -23.0, -20.2], "spread": [3.2, 2.6, 2.1]}}]}}, "on_the_layer_with_one_molecule_missing": {"the_layer_alone": {"room_above_the_roomiest_site_Å": 4.4, "work_function_eV": 3.23, "dipole_e_Å": 1.4}, "binding": {"value": {"quantity": "adsorption energy of the whole precursor, which is negative where it binds", "eV": {"r²SCAN+rVV10": -2.48, "optB88-vdW": -2.18, "rev-vdW-DF2": -2.02}, "agreement": "The slab's 3 methods with dispersion agree on the sign, and span 0.46 eV, or 19% of r²SCAN+rVV10's value."}, "held_by": "bonding of its Hf to the face's Mo and bonding of its N to the face's Mo", "shortest_distances_Å": {"its Hf to the face's Mo": 2.94}, "height_of_its_Hf_above_the_undisturbed_layer's_highest_heavy_atom_Å": -2.1, "bader_charge_of_the_bound_molecule_e": -0.44}, "reactions": [{"sort": "scission of one of its C–H bonds", "equation": "Hf(NMe₂)₄ → C₈H₂₃HfN₄* + H*, by C–H scission", "outcome": "DFT converged a saddle, which in the learned potential leads from the whole precursor to the products. On the way in between the inhibitors, the potential found no hump that lay above both its own top of the reaction and a level 1.1 eV under the gas.", "values": [{"quantity": "energy of the saddle, from the layer and the gas apart", "eV": {"r²SCAN+rVV10": -2.16, "optB88-vdW": -1.79, "rev-vdW-DF2": -1.72}, "agreement": "The slab's 3 methods with dispersion agree on the sign, and span 0.44 eV, or 20% of r²SCAN+rVV10's value."}, {"quantity": "barrier, from the bound precursor to the saddle", "eV": {"r²SCAN+rVV10": 0.32, "optB88-vdW": 0.39, "rev-vdW-DF2": 0.3}, "agreement": "The slab's 3 methods with dispersion span 0.09 eV, or 28% of r²SCAN+rVV10's value."}, {"quantity": "that top less the same reaction's on the clean face, each from its own reactants apart, in its own cell and at its own best site, which needn't be the same one", "eV": {"r²SCAN+rVV10": 1.09, "optB88-vdW": 0.98, "rev-vdW-DF2": 1.1}, "agreement": "The slab's 3 methods with dispersion agree on the sign, and span 0.12 eV, or 11% of r²SCAN+rVV10's value."}, {"quantity": "reaction energy with all the products on the surface, from the layer and the gas apart", "eV": {"r²SCAN+rVV10": -2.88, "optB88-vdW": -2.47, "rev-vdW-DF2": -2.37}, "agreement": "The slab's 3 methods with dispersion agree on the sign, and span 0.51 eV, or 18% of r²SCAN+rVV10's value."}], "notes": ["optB88-vdW's values are less sure, since the program warned of the reaction's top (density in vacuum).", "rev-vdW-DF2's values are less sure, since the program warned of the reaction's top (density in vacuum)."], "states": [{"state": "the reaction's top", "energy_eV": -2.16, "lengths_Å": {"C150–H155": 1.42, "H155–Mo68": 1.85, "C150–Mo68": 2.44}, "height_of_its_Hf_above_the_undisturbed_layer's_highest_heavy_atom_Å": -2.1, "bonded_neighbours_Å": {"Mo68": "H155 1.85, C150 2.44, 10 Mo at 2.67 to 3.24", "C150": "H154 1.09, H153 1.11, N151 1.45, Mo68 2.44, Hf131 2.63", "H155": "Mo68 1.85, Mo88 2.17"}, "bader_charges_e": {"Mo68": 0.16, "C150": 0.11, "H155": -0.17}, "work_function_eV": 2.8, "dipole_e_Å": 1.75}, {"state": "the products on the surface", "energy_eV": -2.88, "lengths_Å": {"C150–H155": 2.15, "H155–Mo68": 1.97, "C150–Mo68": 2.28}, "height_of_its_Hf_above_the_undisturbed_layer's_highest_heavy_atom_Å": -2.1, "bonded_neighbours_Å": {"Mo68": "H155 1.97, C150 2.28, 10 Mo at 2.70 to 3.21", "C150": "H154 1.09, H153 1.13, N151 1.48, Mo68 2.28, Hf131 2.46", "H155": "Mo88 1.86, Mo71 1.91, Mo68 1.97"}, "bader_charges_e": {"Mo68": 0.34, "C150": -0.05, "H155": -0.47}, "work_function_eV": 2.84, "dipole_e_Å": 1.71}], "positions_Å": {"the reaction's top": "Mo68 4.16 11.36 12.65; Mo69 3.86 8.55 12.70; Mo72 1.49 10.79 12.76; Mo73 1.14 8.13 12.80; Mo88 4.59 14.07 12.57; Hf131 2.48 9.25 15.24; C132 5.74 9.10 15.21; N133 4.45 8.50 14.96; C134 4.43 7.18 15.60; H135 6.02 9.09 16.28; H136 6.55 8.52 14.71; H137 5.79 10.14 14.85; H138 5.10 6.48 15.07; H139 3.44 6.73 15.55; H140 4.73 7.25 16.66; C141 3.67 9.90 18.01; N142 2.56 9.22 17.35; C143 1.76 8.59 18.37; H144 4.30 9.19 18.58; H145 4.32 10.41 17.30; H146 3.31 10.66 18.73; H147 0.91 8.05 17.95; H148 1.36 9.32 19.09; H149 2.35 7.86 18.96; C150 3.48 11.67 14.98; N151 2.07 11.32 14.89; C152 1.21 12.03 15.84; H153 4.13 10.82 15.25; H154 3.69 12.42 15.75; H155 3.76 12.61 13.95; H156 0.30 11.46 16.00; H157 1.71 12.17 16.80; H158 0.90 13.01 15.44; C159 0.86 6.50 15.57; N160 0.83 7.89 15.11; C161 -0.26 8.64 15.77; H162 1.65 5.97 15.03; H163 1.06 6.41 16.65; H164 -0.09 5.99 15.35; H165 0.12 9.54 16.29; H166 -1.01 8.98 15.05; H167 -0.74 8.04 16.55"}}], "not_searched": ["No further reaction was searched, since in the learned potential the precursor reacts freely with the face itself."], "rates": {"celsius": [150, 250, 350], "gas_pressure_Pa": 10, "log10_collisions_with_a_site_per_second": [4.1, 4.1, 4.0], "the_whole_molecule": {"vibrations": "estimated", "entropy_of_adsorption_J_per_mol_K_at_250_C_and_1_bar": -316, "desorption": {"log10_prefactor_per_second_at_250_C": 24.4, "arrhenius_activation_energy_eV_at_250_C": {"r²SCAN+rVV10": 2.43, "rev-vdW-DF2": 1.98, "optB88-vdW": 2.14}, "log10_rate_constant_per_second": {"r²SCAN+rVV10": [-4.6, 0.9, 4.7], "rev-vdW-DF2": [0.8, 5.3, 8.4], "optB88-vdW": [-1.1, 3.8, 7.1], "spread": [5.4, 4.4, 3.7]}}, "log10_share_of_sites_taken_if_it_did_not_react": {"r²SCAN+rVV10": [0.0, 0.0, -0.7], "rev-vdW-DF2": [0.0, -1.3, -4.3], "optB88-vdW": [0.0, -0.2, -3.0], "spread": [0.0, 1.3, 3.6]}}, "reactions": [{"equation": "Hf(NMe₂)₄ → C₈H₂₃HfN₄* + H*, by C–H scission", "note": "By r²SCAN+rVV10 at 350 °C its H could return within a second, so its rate holds only if that H is carried off.", "vibrations": "estimated", "over_its_transition_state_from_the_bound_molecule": {"log10_prefactor_per_second_at_250_C": 12.9, "arrhenius_activation_energy_eV_at_250_C": {"r²SCAN+rVV10": 0.28, "rev-vdW-DF2": 0.26, "optB88-vdW": 0.35}, "log10_rate_constant_per_second": {"r²SCAN+rVV10": [9.6, 10.3, 10.7], "rev-vdW-DF2": [9.9, 10.5, 10.9], "optB88-vdW": [8.8, 9.6, 10.1], "spread": [1.1, 0.9, 0.8]}}, "log10_reverse_rate_constant_per_second": {"r²SCAN+rVV10": [4.3, 6.0, 7.2], "rev-vdW-DF2": [5.1, 6.7, 7.7], "optB88-vdW": [4.8, 6.4, 7.5], "spread": [0.8, 0.7, 0.5]}, "log10_chance_that_a_colliding_molecule_reacts_before_it_leaves": {"r²SCAN+rVV10": [0.0, 0.0, 0.0], "rev-vdW-DF2": [0.0, 0.0, 0.0], "optB88-vdW": [0.0, 0.0, 0.0], "spread": [0.0, 0.0, 0.0]}, "log10_rate_per_site_per_second": {"r²SCAN+rVV10": [4.1, 4.1, 4.0], "rev-vdW-DF2": [4.1, 4.1, 4.0], "optB88-vdW": [4.1, 4.1, 4.0], "spread": [0.0, 0.0, 0.0]}}]}}, "run_times": ["annealing of the layer with the learned potential PET-MAD and D3(BJ), 2 runs (130 to 151 atoms): 316 to 1,218 s each on 16 vCPUs (AMD EPYC, Intel Xeon).", "search for the precursor's poses on the layer with the learned potential PET-MAD and D3(BJ), 2 runs (167 to 188 atoms): 890 to 1,527 s each on 16 vCPUs (AMD EPYC).", "search for the precursor's reaction in the layer with the learned potential PET-MAD and D3(BJ), 4 runs (167 to 188 atoms): 1,872 to 7,005 s each on 16 vCPUs (AMD EPYC, Intel Xeon).", "r²SCAN+rVV10 relaxation of a molecule in the DFT code, with the learned potential PET-MAD choosing the steps (37 atoms): 169 s on 16 vCPUs (AMD EPYC).", "r²SCAN+rVV10 single point of a molecule in the DFT code, with a search for lower electronic states (37 atoms): 47 s on 16 vCPUs (AMD EPYC).", "r²SCAN+rVV10 relaxation, with the learned potential PET-MAD choosing the steps, 18 runs (130 to 188 atoms): 84 to 632 s each on 16 vCPUs (AMD EPYC, Intel Xeon).", "anneals by molecular dynamics, and relaxations with a learned potential, and not DFT, 9 runs (167 to 188 atoms): 140 to 215 s each on one shared H100.", "r²SCAN+rVV10 single point, with a search for lower electronic states, 12 runs (130 to 188 atoms): 1,176 to 1,533 s each on 16 vCPUs (AMD EPYC, Intel Xeon).", "r²SCAN+rVV10 search for a saddle in the DFT code, with the learned potential PET-MAD choosing the steps, 8 runs (167 to 188 atoms): 410 to 1,005 s each on 16 vCPUs (AMD EPYC).", "rev-vdW-DF2 single point, with a search for lower electronic states, 12 runs (130 to 188 atoms): 563 to 974 s each on 16 vCPUs (AMD EPYC, Intel Xeon).", "optB88-vdW single point, with a search for lower electronic states, 12 runs (130 to 188 atoms): 546 to 994 s each on 16 vCPUs (AMD EPYC, Intel Xeon).", "rev-vdW-DF2 single point of a molecule in the DFT code, with a search for lower electronic states (37 atoms): 23 s on 16 vCPUs (AMD EPYC).", "optB88-vdW single point of a molecule in the DFT code, with a search for lower electronic states (37 atoms): 24 s on 16 vCPUs (AMD EPYC)."]}